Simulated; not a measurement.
{"step": "Si• + H₂ → Si–H + H", "site": "a dangling bond on Si, backed by two Si and one O", "place": "0.5 Å into the Si from interface 1, the upper (001) face of Si under SiO₂", "stack": "HfO₂/SiO₂ on Si(001) (model 2)", "series": ["a molecule that passivates one dangling bond and frees an H atom (at H100, a dangling bond on Si, backed by two Si and one O) in a stack of HfO₂/SiO₂ on Si(001) (model 2), by the molecule", "the step X• + H₂ → X–H + H (X is the site's own atom), at the dangling bonds in a stack of HfO₂/SiO₂ on Si(001) (model 2)"], "model": "The clean cell has 289 atoms and is 10.9 × 10.9 Å in the plane. It repeats 16 Å of Si, 6 Å of amorphous SiO₂, 11 Å of amorphous HfO₂ and 6 Å of amorphous SiO₂, with no vacuum. The cell is a periodic stack of 16 Å of Si(001), at its own r²SCAN lattice in the plane, and 11 Å of amorphous HfO₂, of about 9.3 g/cm³, with 6 Å of amorphous SiO₂ between them on each side. The channel's two faces have 24 Si–O and 4 Si–H bonds, and 2 Si–Si between their own atoms. The film has just enough oxygen to close every shell. The learned potentials NEP89 and PET-MAD melted the film and cooled it over about 160 ps, with restraints that kept the faces' chosen bonds, the layers and a small dipole, and kept it from crystallising. It was chosen from several such quenches for a clean gap and a weak field in the channel, in r²SCAN. r²SCAN made and undid 48 defects in it, to let it settle, and relaxed its atoms and its period. A real interface has many local structures, and this is only one model. The disorder of so small a cell leaves a built-in field of about 0.6 V/nm in the film, in HSE06, which shifts its levels with depth.", "method": "Plane-wave PAW DFT in our DFT code, with waves that fade out about a cutoff of 510 eV and end at 561, the one k-point (¼, ¼, ¼) and 0.01 eV of Gaussian smearing. A model of springs sketched routes for this step, with its possible partners and the sides from which they meet. A learned potential followed those, and proposed 2 routes. The meta-GGA r²SCAN took a single point at each one's top, and relaxed the ends of each, with all atoms free in a fixed lattice. It ran a climbing-image nudged elastic band of five inner images on 1 of them. The screened hybrid HSE06 then relaxed that route's ends and band again. The values in the double range-separated hybrid HISS and the long-range corrected hybrid LC-ωPBE are single points on HSE06's structures. The values in r²SCAN+rVV10 and the GGA RPBE are single points on r²SCAN's structures. The periodic images of each stage's fitted dipole are removed by this study's own model of layered dielectrics. Every functional's start, top and end were solved with a search for lower electronic states. This is one step at one site of one model, and another mechanism can be lower. The energies have no vibrations, tunnelling or temperature.", "known_errors": "Against 10 measured activation energies of H₂'s reaction with dangling bonds and of the H's loss, with zero-point terms, HSE06 was 0.35 eV off on average (16% of their size). That missed our marks, but beat predicting no change between like cases. The others' mean misses were: HISS 0.36 eV (17%), r²SCAN 0.39 eV (18%). At the Si and Ge of a channel, its barriers counted from H₂ in the gas were on average 0.33 eV too low (21%), and its energies to free an H atom 0.48 eV too high (18%). Some of the measured barriers count from H₂ dissolved in the oxide, which could move that first error by 0.1 eV (6%) either way. Those are all in Si, SiGe, SiC or SiO₂, and no other material's, passivant's or step's energy was checked. In 162 cases drawn at random, a wider search from another seed found a top over 0.1 eV lower in r²SCAN for 11, by up to 1.05 eV (65% of its barrier). In 124 cases, VASP's r²SCAN barrier on the same structures differed by 0.01 eV on average (0.9%). A site alone was relaxed once from the clean stack's structure, with no search for lower forms. ", "notes": ["In HSE06 and r²SCAN the H that is given off ends bonded to Si90, and not as a free atom."], "conventions": "The reaction energy is the end's less the start's. Each is this route's own local minimum, with the reactants or the products side by side, and their lowest form can lie well under it. Atoms keep their numbers in the clean stack, but for added ones and the site's own H, which follow those, and z runs across the layers. Each near atom is given in one periodic image, so a bond may cross the cell's edge. An IAO charge is an atom's charge in our DFT code's intrinsic atomic orbitals.", "bonds_in_HSE06": {"broken": ["Si81–Si90", "H290–H291"], "formed": ["Si89–H290", "Si90–H291"]}, "barrier_eV": {"HSE06": 0.87, "HISS": 1.02, "LC-ωPBE": 1.16, "r²SCAN": 0.78, "r²SCAN+rVV10": 0.78, "RPBE": 0.81}, "reverse_barrier_eV": {"HSE06": 1.88, "HISS": 2.15, "LC-ωPBE": 2.26, "r²SCAN": 1.81, "r²SCAN+rVV10": 1.78, "RPBE": 1.53}, "reaction_energy_eV": {"HSE06": -1.01, "HISS": -1.13, "LC-ωPBE": -1.1, "r²SCAN": -1.02, "r²SCAN+rVV10": -1.0, "RPBE": -0.72}, "eV over the neutral dangling bond alone and H₂ in the gas": {"start": {"HSE06": -0.01, "HISS": -0.02, "LC-ωPBE": 0.0, "r²SCAN": -0.05, "r²SCAN+rVV10": -0.13, "RPBE": 0.07}, "top": {"HSE06": 0.86, "HISS": 1.01, "LC-ωPBE": 1.17, "r²SCAN": 0.74, "r²SCAN+rVV10": 0.65, "RPBE": 0.88}, "end": {"HSE06": -1.02, "HISS": -1.14, "LC-ωPBE": -1.09, "r²SCAN": -1.07, "r²SCAN+rVV10": -1.13, "RPBE": -0.65}}, "eV over the neutral passivated site alone and a free H atom": {"start": {"HSE06": -0.89, "HISS": -0.83, "LC-ωPBE": -0.77, "r²SCAN": -1.05, "r²SCAN+rVV10": -1.12, "RPBE": -1.01}, "top": {"HSE06": -0.02, "HISS": 0.19, "LC-ωPBE": 0.39, "r²SCAN": -0.27, "r²SCAN+rVV10": -0.34, "RPBE": -0.2}, "end": {"HSE06": -1.91, "HISS": -1.96, "LC-ωPBE": -1.87, "r²SCAN": -2.08, "r²SCAN+rVV10": -2.12, "RPBE": -1.73}}, "reaction_energy_between_the_separated_parts_eV": {"HSE06": 0.89, "HISS": 0.81, "LC-ωPBE": 0.78, "r²SCAN": 1.01, "r²SCAN+rVV10": 0.99, "RPBE": 1.08}, "agreement_of_the_functionals": {"spread_of_the_barrier": "0.38 eV, or 44% of HSE06's barrier", "all_give_the_reaction_energy_one_sign": true}, "paths": {"HSE06": {"distance_along_it_angstrom": [0.0, 1.3, 2.53, 3.63, 4.66, 5.59, 6.67], "uncorrected_energy_eV": [0.0, 0.04, 0.18, 0.87, -0.44, -0.87, -1.01], "lengths_angstrom": {"Si81–Si90": [2.45, 2.46, 2.46, 2.49, 2.78, 3.02, 3.2], "Si89–H290": [3.37, 2.8, 2.39, 1.71, 1.49, 1.49, 1.49], "Si90–H291": [3.75, 3.16, 2.55, 1.99, 1.51, 1.49, 1.48], "H290–H291": [0.75, 0.75, 0.76, 1.16, 2.29, 3.0, 3.49]}}, "r²SCAN": {"distance_along_it_angstrom": [0.0, 0.7, 1.54, 2.64, 3.75, 5.28, 6.67], "uncorrected_energy_eV": [0.0, 0.01, 0.06, 0.18, 0.78, -0.78, -1.02], "lengths_angstrom": {"Si81–Si90": [2.46, 2.46, 2.46, 2.47, 2.5, 2.86, 3.19], "Si89–H290": [3.43, 3.14, 2.78, 2.4, 1.75, 1.49, 1.49], "Si90–H291": [3.77, 3.42, 3.08, 2.56, 1.95, 1.49, 1.48], "H290–H291": [0.74, 0.75, 0.75, 0.76, 1.11, 2.73, 3.48]}}}, "hydrogen's_vibrations_in_r²SCAN": {"moving_atoms_with_all_others_held": ["H290", "H291"], "harmonic_modes_per_cm": {"start": [124, 143, 151, 186, 263, 4378], "top": ["1550i", 517, 597, 799, 985, 1181], "end": [595, 641, 745, 755, 2134, 2175], "H₂ in the gas": [4437]}, "zero_point_energy_to_add_eV": {"barrier": {"H": -0.072, "D": -0.051}, "top_over_H₂_in_the_gas": {"H": -0.02, "D": -0.02}, "reverse_barrier": {"H": -0.184, "D": -0.13}, "reaction_energy": {"H": 0.112, "D": 0.079}}}, "rates": {"about": "Estimates as (kT/h) exp(−barrier/kT), with any zero-point term above, and with no entropy or tunnelling. They are for atoms that already lie as at that end, so the supply of a reactant isn't in them. A barrier under 0.15 eV has none, nor has a path with no top between its ends, or an end that is held or that lies over a dip. The isotope ratio is from the harmonic partition functions of the modes above. An error of 0.1 eV is a factor of 18 at 125 °C, and of 6 at 400 °C.", "forward at 125 °C": {"log10_per_second": {"HSE06": 2.8, "HISS": 0.9, "LC-ωPBE": -0.9, "r²SCAN": 4.0, "r²SCAN+rVV10": 4.0, "RPBE": 3.6}, "spread_in_decades": 4.9, "rate_over_that_with_D_for_every_moving_H": 4.5}, "forward at 400 °C": {"log10_per_second": {"HSE06": 7.2, "HISS": 6.0, "LC-ωPBE": 5.0, "r²SCAN": 7.8, "r²SCAN+rVV10": 7.8, "RPBE": 7.6}, "spread_in_decades": 2.8, "rate_over_that_with_D_for_every_moving_H": 2.9}, "reverse at 125 °C": {"log10_per_second": {"HSE06": -8.5, "HISS": -12.0, "LC-ωPBE": -13.4, "r²SCAN": -7.7, "r²SCAN+rVV10": -7.3, "RPBE": -4.1}, "spread_in_decades": 9.3, "rate_over_that_with_D_for_every_moving_H": 4.7}, "reverse at 400 °C": {"log10_per_second": {"HSE06": 0.4, "HISS": -1.6, "LC-ωPBE": -2.4, "r²SCAN": 1.0, "r²SCAN+rVV10": 1.2, "RPBE": 3.1}, "spread_in_decades": 5.5, "rate_over_that_with_D_for_every_moving_H": 2.5}}, "electrons_in_HSE06": {"gap of Si, eV": 1.13, "start": {"iao_charges": {"H290": -0.02, "H291": 0.01, "Si89": 0.52}, "hirshfeld_spins": {"Si89": 0.58}, "localised orbitals over the valence edge of Si": [{"eV": -0.18, "spin": "up", "filling": 1.0, "largest_shares": {"Si89": 0.38, "Si83": 0.08, "Si86": 0.07}}, {"eV": 1.51, "spin": "down", "filling": 0.0, "largest_shares": {"Si89": 0.23, "Si83": 0.05, "Si86": 0.05}}]}, "top": {"iao_charges": {"H290": -0.07, "H291": -0.04, "Si89": 0.66}, "hirshfeld_spins": {"H291": 0.19, "Si89": 0.18, "Si81": 0.12, "Si90": 0.09}, "localised orbitals over the valence edge of Si": [{"eV": 0.67, "spin": "down", "filling": 0.0, "largest_shares": {"H291": 0.2, "Si81": 0.11, "Si89": 0.1, "H290": 0.08}}]}, "end": {"iao_charges": {"H290": -0.11, "H291": -0.09, "Si89": 0.68}, "hirshfeld_spins": {"Si81": 0.45, "Si90": 0.08}, "localised orbitals over the valence edge of Si": [{"eV": 1.12, "spin": "down", "filling": 0.0, "largest_shares": {"Si81": 0.34}}]}}, "ends_in_HSE06": {"start": [{"atom": "H290", "bonds_angstrom": {"H291": 0.746}}, {"atom": "H291", "bonds_angstrom": {"H290": 0.746}}, {"atom": "Si89", "bonds_angstrom": {"O97": 1.652, "Si83": 2.327, "Si86": 2.327}, "bond_angles_degrees": [106.4, 107.7, 110.5]}], "end": [{"atom": "H290", "bonds_angstrom": {"Si89": 1.488}}, {"atom": "H291", "bonds_angstrom": {"Si90": 1.481}}, {"atom": "Si89", "bonds_angstrom": {"H290": 1.488, "O97": 1.648, "Si83": 2.322, "Si86": 2.335}, "bond_angles_degrees": [106.2, 106.7, 107.4, 110.2, 112.4, 113.4]}]}, "near_atoms_in_HSE06_angstrom": {"start": {"H291": [-0.93, 0.86, 2.07], "H290": [-0.99, 0.16, 1.82], "Si90": [1.74, 1.38, -0.51], "O101": [2.16, 0.98, 1.06], "Si89": [-1.88, -2.08, -0.53], "Si81": [-0.28, 2.12, -1.69], "Si82": [2.32, -0.48, -1.84], "Si196": [3.01, -0.05, 1.97], "Si86": [-3.05, -0.53, -1.82], "Si83": [-0.37, -3.27, -1.85], "O136": [1.95, -0.24, 3.22], "O99": [-3.12, 2.15, -0.03], "Si91": [-2.0, 3.21, -0.55], "O102": [-1.21, 3.62, 0.79], "O97": [-3.0, -3.15, 0.04], "Si95": [3.31, 3.16, -0.62], "O105": [-4.48, 0.17, 1.01], "O243": [0.48, 3.91, 2.61], "Si216": [-0.46, 4.76, 1.6], "O283": [-3.89, 0.3, 3.63], "O178": [-1.81, -0.58, 5.08], "O245": [-2.07, 2.07, 4.66], "Si259": [-2.89, 0.67, 4.89], "Si96": [-4.26, -4.15, -0.24], "Si78": [-4.51, -1.87, -3.09], "Si75": [-1.8, -4.68, -3.08]}, "top, those over 0.1 Å from the start": {"H291": [0.0, 0.0, 0.0], "H290": [-0.77, -0.86, 0.15], "Si90": [1.52, 1.21, -0.43], "Si89": [-1.83, -1.95, -0.62], "Si81": [-0.35, 2.15, -1.77], "O97": [-2.91, -3.0, 0.09], "Si95": [3.13, 3.07, -0.58], "Si96": [-4.16, -4.04, -0.22]}, "end, those over 0.1 Å from the start": {"H291": [0.55, 1.53, 0.57], "H290": [-1.36, -1.38, 0.68], "Si90": [1.88, 1.42, -0.06], "O101": [2.94, 1.07, 1.17], "Si89": [-1.98, -2.02, -0.51], "Si81": [-0.52, 2.2, -2.02], "Si82": [2.19, -0.35, -1.67], "Si196": [3.31, -0.17, 2.1], "Si86": [-3.15, -0.49, -1.82], "Si83": [-0.47, -3.2, -1.82], "O136": [2.07, -0.31, 3.17], "O102": [-1.09, 3.61, 0.63], "O97": [-3.09, -3.11, 0.03], "Si95": [3.23, 3.3, -0.55], "O243": [0.54, 3.84, 2.55], "O283": [-3.63, 0.2, 3.6], "O178": [-1.69, -0.65, 5.15], "O245": [-1.91, 2.0, 4.67], "Si259": [-2.74, 0.6, 4.91]}}, "run_times": ["r²SCAN relaxation in our DFT code (289 atoms): 183 s on 16 vCPUs (AMD EPYC).", "r²SCAN single point with a search for lower states in our DFT code, 5 runs (288 to 290 atoms): 187 to 554 s each on 32 vCPUs (AMD EPYC, Intel Xeon).", "sketches of the reaction's routes from a model of springs: 4 s on 2 vCPUs (AMD EPYC).", "searches for saddles and their ends with a learned potential, and not DFT (290 atoms): 72 s on one shared H100.", "r²SCAN single point in our DFT code, 2 runs (290 atoms): 201 to 209 s each on 16 vCPUs (AMD EPYC, Intel Xeon).", "r²SCAN relaxation of a reaction's end in our DFT code, 5 runs (288 to 290 atoms): 311 to 2,263 s each on 16 vCPUs (AMD EPYC, Intel Xeon).", "r²SCAN elastic band in our DFT code (290 atoms): 5,255 s on 32 vCPUs (Intel Xeon).", "HSE06 relaxation in our DFT code (289 atoms): 627 s on 32 vCPUs (AMD EPYC).", "HSE06 single point with a search for lower states in our DFT code, 5 runs (288 to 290 atoms): 57 to 85 s each on one H200.", "HSE06 relaxation of a reaction's end in our DFT code, 3 runs (288 to 290 atoms): 33 to 45 s each on one H200.", "HSE06 elastic band in our DFT code (290 atoms): 458 s on one H200.", "HISS single point with a search for lower states in our DFT code, 5 runs (288 to 290 atoms): 76 to 122 s each on one H200.", "RPBE single point with a search for lower states in our DFT code, 5 runs (288 to 290 atoms): 129 to 401 s each on 32 vCPUs (AMD EPYC, Intel Xeon).", "r²SCAN+rVV10 single point with a search for lower states in our DFT code, 5 runs (288 to 290 atoms): 217 to 384 s each on 32 vCPUs (AMD EPYC, Intel Xeon).", "LC-ωPBE single point with a search for lower states in our DFT code, 5 runs (288 to 290 atoms): 136 to 249 s each on one H200.", "r²SCAN displacements of hydrogen in our DFT code, 3 runs (290 atoms): 932 to 3,175 s each on 16 vCPUs (AMD EPYC, Intel Xeon)."]}